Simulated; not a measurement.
{"formula": "LaB4", "space_group": "P4/mbm", "property": "relaxed structure and ground state", "method": {"name": "SCAN", "program": "VASP 6.6.1", "in_general": "The crystal is relaxed with density functional theory in VASP, a plane-wave PAW code, using SCAN, a meta-GGA functional, with spin. DFT starts from a learned potential's guess (PET-MAD or PET-OMat) where that lies near the starting structure, and from the starting structure too where the guess goes far. A few collinear magnetic orders are tried wherever a moment survives, and the relaxation keeps the starting symmetry unless such an order lowers it. All this is at 0 K, for perfectly ordered crystals, without zero-point energy, spin–orbit coupling, a Hubbard U or long-range dispersion forces. VASP gives the energies, forces and stresses, and our own optimiser moves the atoms and the cell, with the stress corrected for the finite cutoff."}, "values": {"volume_Å3_per_atom": 11.13, "density_g_per_cm3": 5.44, "formation_energy_eV_per_atom": -0.597, "band_gap_eV": 0.0, "magnetic_order": "none"}, "structure": {"cell": {"a": 7.297, "c": 4.179}, "sites": [["La", "4g", 0.1833, 0.6833, 0], ["B", "4e", 0, 0, 0.2061], ["B", "4h", 0.4111, 0.9111, 0.5], ["B", "8j", 0.0387, 0.1731, 0.5]], "relaxed_in": "SCAN", "starting_structure": "a measured one from the Crystallography Open Database", "before_relaxation": {"space_group": "P4/mbm", "cell": {"a": 7.324, "c": 4.181}, "sites": [["La", "4g", 0.1834, 0.6834, 0], ["B", "4e", 0, 0, 0.2088], ["B", "4h", 0.4116, 0.9116, 0.5], ["B", "8j", 0.0394, 0.1743, 0.5]]}}, "measured": ["Measured at an unlisted temperature: a = 7.324 Å and c = 4.181 Å (Kato et al., Acta Crystallographica B, 1974; COD 2105437). The relaxed volume is 0.8% smaller. In the measured cell, the relaxed fractional coordinates put every atom within 0.02 Å of its measured place."], "notes_on_the_results": {"notes": ["Relaxed LaB₄: space group P4/mbm, 20 atoms in the primitive cell, 11.13 Å³ per atom, 5.44 g/cm³", "Neighbours: La has 18 B at 2.81 to 3.15 Å and 5 La at 3.78 Å. B1 has 5 B (1 at 1.72 and 4 at 1.78 Å) and 4 La at 2.81 Å. B2 has 3 B (2 at 1.78 and 1 at 1.83 Å) and 6 La (4 at 2.96 and 2 at 3.15 Å). B3 has 5 B (3 at 1.78 and 2 at 1.83 Å) and 4 La (2 at 2.84 and 2 at 2.91 Å).", "Formation energy: −0.597 eV per atom, from double hcp La (space group P6_3/mmc) and α-rhombohedral B (space group R-3m).", "Magnetism: no moments survive from a start with parallel spins.", "Band gap (SCAN): none, as the valence and conduction bands overlap, by at least 0.66 eV. The density of states at the Fermi level, averaged over about 0.1 eV, is 0.11 per eV per atom."]}, "run_times": {"this_calculation": ["VASP, SCAN single point, 2 runs (20 atoms): 4.0 min (24 k-points, spin-polarised, light settings) and 7.0 min (192 k-points) on 4 vCPUs (AMD EPYC).", "The learned potential PET-OMat, finite-difference Hessian to precondition DFT's relaxation (20 atoms): 12 s on 4 vCPUs (AMD EPYC).", "VASP, SCAN relaxation (20 atoms, 80 k-points, 4 steps): 5.4 min on 16 vCPUs (Intel Xeon).", "VASP, SCAN single point with band energies (20 atoms, 192 k-points, bands at 303 k-points): 10 min on 16 vCPUs (AMD EPYC).", "Together these used 5.0 vCPU-hours."]}}